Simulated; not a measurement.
{"formula": "Rb2PaI2Br4", "space_group": "I4/mmm", "property": "relaxed structure and formation energy", "method": {"name": "r²SCAN+rVV10", "program": "dft", "known_error": "On compounds of Pa to Cm in our tests, with or without rVV10, it missed over 50 measured formation enthalpies by 0.07 to 0.08 eV per atom and 147 volumes by 2.2% on average. Its competing phases and elements may have used any of our builds. Put on one zero, their energies agreed within 0.13 meV per atom in nine of ten, but about one magnetic run in fifty ended in another state."}, "notes": ["A learned potential took the relaxation's first steps, and DFT finished it. No distortion of lower symmetry was looked for, except any that an order of spins or orbitals brings, so the crystal may be unstable against one.", "The values with spin–orbit coupling rest on a further run, with no atom moved and the spins started along c. All the others leave it out. With Pa to Cm we haven't tested the coupling's effect on the formation energy against measurement, and it can differ much between functionals and between programs.", "The hull is built from a list of measured and predicted phases of these elements, in the same method. Most of those were relaxed by a learned potential and then loosely by DFT, which in a few left the potential's cell as it was.", "In our tests the cohesive energies of Th to Cm missed by up to 1 eV per atom.", "Our list of phases has no other structure of this formula, so none was compared.", "Few compounds of Pa have been made, so a missing competing phase is likelier than usual.", "A partly filled 5f shell has several states in r²SCAN, and a calculation can end in one that is up to 0.1 eV per atom above the lowest, with another gap and another ranking of the magnetic orders.", "The moments on protactinium are the spins alone, without the orbital moment, which opposes the spin and is usually as large or larger. The real moments on protactinium, and their order, may be quite different, or they may vanish.", "Protactinium has no stable isotope, so this crystal is radioactive.", "Its gap is called direct or indirect in the zone of the magnetic cell, which is twice as large as the crystal's primitive cell and folds its bands. r²SCAN puts the filled 5f levels of protactinium too high and the empty ones too low, so the real gap may be much wider than r²SCAN's, as it was by 1.5 to 2 eV in our tests of three dioxides.", "With spin–orbit coupling a gap in r²SCAN+rVV10 is usually too narrow, so it needn't be nearer the real one than the gap without.", "r²SCAN+rVV10 can choose the wrong magnetic order, or give one to a crystal that really has none."], "caution": "Some of these results are doubtful; see the notes after them.", "values": {"formation_energy_eV_per_atom": -1.734, "energy_above_hull_meV_per_atom": 15, "cohesive_energy_eV_per_atom": 3.66, "band_gap_eV": 1.23, "gap_is_direct": true, "least_direct_gap_eV": 1.23, "density_g_per_cm3": 4.59, "volume_Å3_per_atom": 39.2, "magnetic_order": "antiferromagnetic", "kind_of_order_is_decided_in_this_method": false, "net_moment_μB_per_formula_unit": 0.0, "formation_energy_with_spin_orbit_eV_per_atom": -1.727, "band_gap_with_spin_orbit_eV": 1.04, "dimensions_of_bonding": 3, "is_polar": false, "nearest_neighbours_Å": {"Pa–Br": 2.78, "Pa–I": 3.04, "Rb–I": 3.89}, "neighbours": {"Rb": "4 I at 3.89 Å and 8 Br at 4.01 Å [RbI₄Br₈ cuboctahedron]", "Pa": "4 Br at 2.78 Å and 2 I at 3.04 Å [PaBr₄I₂ octahedron]", "I": "1 Pa at 3.04 Å and 4 Rb at 3.89 Å", "Br": "1 Pa at 2.78 Å and 4 Rb at 4.01 Å"}, "lowest_mixture_of_other_formulas": [{"formula": "Rb2PaBr6", "space_group": "P2_1/c", "share_of_atoms": 0.667, "formation_energy_eV_per_atom": -1.897, "structure_is_from": "Alexandria"}, {"formula": "Rb2PaI6", "space_group": "P2_1/c", "share_of_atoms": 0.333, "formation_energy_eV_per_atom": -1.455, "structure_is_by_analogy": true}], "energy_above_that_mixture_meV_per_atom": 15}, "structure": {"cell": {"a": 7.773, "c": 11.677}, "sites": [["Rb", "4d", 0, 0.5, 0.25], ["Pa", "2a", 0, 0, 0], ["I", "4e", 0, 0, 0.2605], ["Br", "8h", 0.2525, 0.2525, 0]], "relaxed_in": "r²SCAN+rVV10", "before_relaxation": {"source": "a calculated one from the Alexandria database", "space_group": "I4/mmm", "cell": {"a": 8.044, "c": 12.02}, "sites": [["Rb", "4d", 0, 0.5, 0.25], ["Pa", "2a", 0, 0, 0], ["I", "4e", 0, 0, 0.2553], ["Br", "8h", 0.2453, 0.2453, 0]]}}, "notes_on_the_results": {"notes": ["The formation energy is relative to bcc Rb, tetragonal Pa, solid I₂ and solid Br₂.", "The magnetic order is undecided, since the lowest states are too close to rank with confidence. The spins lie 7.8 Å or more apart and hardly couple, so they would be paramagnetic at all but the lowest temperatures.", "The gap depends on the order: in r²SCAN+rVV10 and on the same k-points, another state, with a net moment of 1.0 μB per formula unit, has a gap that is 0.08 eV narrower."]}, "run_times": {"relaxation_and_ground_state": ["The learned potential PET-MAD, first guess at the structure, which DFT may not use (9 atoms): 11 s on 4 vCPUs (AMD EPYC).", "r²SCAN+rVV10 single point, 7 runs: from 7 s (9 atoms, 3×3×3 k-mesh, light settings) to 33 s (18 atoms, 16 k-points, spin-polarised, light settings) on 4 vCPUs (Intel Xeon), summing to 2.1 min.", "r²SCAN+rVV10 single point (18 atoms, 32 k-points, spin-polarised, light settings): 10 s on 16 vCPUs (AMD EPYC).", "r²SCAN+rVV10 relaxation (9 atoms, 3×3×3 k-mesh, spin-polarised, 7 steps): 44 s on 4 vCPUs (Intel Xeon).", "r²SCAN+rVV10 relaxation, 3 runs (spin-polarised, 2 steps): from 6 s (9 atoms, 5×5×5 k-mesh) to 22 s (18 atoms, 64 k-points) on 16 vCPUs, summing to 47 s.", "r²SCAN+rVV10 single point with band energies, 3 runs (18 atoms, spin-polarised): from 8 s (8 k-points, bands at 9 k-points) to 64 s (64 k-points, bands at 22 k-points) on 16 vCPUs, summing to 1.8 min.", "r²SCAN+rVV10+SOC single point with band energies, 2 runs (18 atoms, 8 k-points): 21 s (with a search for the band edges over many further k-points) and 34 s (bands at 9 k-points) on 16 vCPUs.", "Together these used 70 vCPU-minutes."]}}